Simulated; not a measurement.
{"formula": "V2CrGe", "space_group": "P4_2/mmc", "property": "altermagnetism and spin splitting", "method": {"name": "r²SCAN", "program": "dft", "known_error": "Its classing of a given order agreed with a second analysis for all 137 antiferromagnets in our tests, so it is as sure as the calculated order and structure."}, "notes": ["The remaining notes are on the crystal's structure and ground state.", "r²SCAN puts the magnetic metals Cr, Fe and Co too low in energy beside many of their compounds, so one that has been made can seem unstable, most of all where that element is among its competing phases.", "r²SCAN can give a metal moments that are too large, or that the real one lacks, and can choose the wrong order."], "structure": {"cell": {"a": 4.698, "c": 4.699}, "sites": [["V", "4j", 0.247, 0, 0], ["Cr", "2f", 0.5, 0.5, 0.25], ["Ge", "2c", 0, 0.5, 0]], "relaxed_in": "r²SCAN", "starting_structure": "a calculated one from the Open Quantum Materials Database"}, "values": {"is_altermagnet": false, "largest_spin_moment_within_a_sphere_μB": 1.82}, "ground_state": {"method": "r²SCAN", "program": "dft", "energy_above_hull_meV_per_atom": 19, "magnetic_order": "antiferromagnetic"}, "notes_on_the_results": {"notes": ["In the calculated order, spins are opposed in all of the Cr–Cr pairs at 2.35 Å. The real crystal's pattern can be another.", "It isn't an altermagnet, since a translation takes one spin's atoms to the other's, which makes the two spins' bands the same at every k-point. None of the orders that were searched is one."]}}